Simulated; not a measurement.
{"formula": "YbRhIn", "space_group": "Pnma", "property": "relaxed structure and formation energy", "method": {"name": "r²SCAN", "program": "our DFT code", "known_error": "On alloys and other crystals with few anions or none in our tests, it missed measured formation enthalpies by 0.05 eV per atom and volumes by 1.5% on average. Its competing phases and elements may have used any of our builds. Put on one zero, their energies agreed within 0.13 meV per atom in nine of ten, but about one magnetic run in fifty ended in another state."}, "notes": ["The values with spin–orbit coupling rest on a further run, with no atom moved. All the others leave it out. In our tests on six compounds, our DFT code and VASP differed by 0.01 eV per atom on average in the coupling's effect on the formation energy.", "The hull is built from a list of measured and predicted phases of these elements, in the same method. Most of those were relaxed by a learned potential and then loosely by DFT, which in a few left the potential's cell as it was.", "In our tests the cohesive energies of 22 transition metals missed by 0.4 eV per atom on average, and a compound carries its elements' errors in proportion.", "The states at the Fermi level are averaged over about 0.1 eV.", "The formation energy is relative to fcc Yb, fcc Rh and tetragonal In.", "r²SCAN binds trivalent Yb too weakly, by about 0.6 eV for each Yb atom beyond its usual error, and divalent YbCl₂ by 0.4, in our tests against measurement. It also puts Yb's filled 4f levels too high, which narrows the gap of a compound of divalent Yb or closes it."], "caution": "Some of these results are doubtful; see the notes after them.", "values": {"formation_energy_eV_per_atom": -0.731, "energy_above_hull_meV_per_atom": 0, "cohesive_energy_eV_per_atom": 4.02, "band_gap_eV": 0.0, "states_at_fermi_level_per_eV_per_atom": 0.96, "unenhanced_sommerfeld_coefficient_mJ_per_K2_per_mol_of_atoms": 2.26, "density_g_per_cm3": 10.3, "volume_Å3_per_atom": 21.0, "magnetic_order": "none", "formation_energy_with_spin_orbit_eV_per_atom": -0.754, "band_gap_with_spin_orbit_eV": 0.0, "states_at_fermi_level_with_spin_orbit_per_eV_per_atom": 2.04, "dimensions_of_bonding": 3, "is_polar": false, "nearest_neighbours_Å": {"Rh–In": 2.72, "Yb–Rh": 3.0}, "neighbours": {"Yb": "5 Rh (2 at 3.00, 1 at 3.03 and 2 at 3.06 Å), 6 In at 3.26 to 3.38 Å and 4 Yb (2 at 3.66 and 2 at 3.76 Å)", "Rh": "4 In (1 at 2.72, 2 at 2.73 and 1 at 2.79 Å) and 5 Yb (2 at 3.00, 1 at 3.03 and 2 at 3.06 Å)", "In": "4 Rh (1 at 2.72, 2 at 2.73 and 1 at 2.79 Å), 2 In at 3.16 Å and 6 Yb at 3.26 to 3.38 Å [distorted cuboctahedron]"}, "lowest_mixture_of_other_formulas": [{"formula": "Yb2Rh2In", "space_group": "Immm", "share_of_atoms": 0.556, "formation_energy_eV_per_atom": -0.729, "structure_is_from": "Alexandria"}, {"formula": "YbRhIn2", "space_group": "Cmcm", "share_of_atoms": 0.444, "formation_energy_eV_per_atom": -0.671, "structure_is_from": "the Materials Project"}], "energy_above_that_mixture_meV_per_atom": -28}, "measured": ["Measured at an unlisted temperature: a = 6.929 Å, b = 4.141 Å and c = 8.490 Å (Lukachuk et al., Intermetallics 11, 581, 2003; COD 1534750). The relaxed volume is 3.5% larger. In the measured cell, the relaxed fractional coordinates put every atom within 0.12 Å of its measured place.", "Measured: volume 20.30 Å³/atom (diffraction)."], "structure": {"cell": {"a": 7.108, "b": 4.236, "c": 8.371}, "sites": [["Yb", "4c", 0.0309, 0.25, 0.1762], ["Rh", "4c", 0.2623, 0.25, 0.8724], ["In", "4c", 0.147, 0.25, 0.563]], "relaxed_in": "r²SCAN", "before_relaxation": {"source": "a measured one from the Crystallography Open Database", "space_group": "Pnma", "cell": {"a": 6.929, "b": 4.141, "c": 8.49}, "sites": [["Yb", "4c", 0.0378, 0.25, 0.1761], ["Rh", "4c", 0.247, 0.25, 0.8657], ["In", "4c", 0.1425, 0.25, 0.559]]}}, "notes_on_the_results": {"notes": ["DFT reaches this structure both by itself and after a learned potential has taken the relaxation's first steps. No distortion of lower symmetry was looked for, except any that an order of spins or orbitals brings, so the crystal may be unstable against one.", "Learned potentials relaxed some other structures of this formula and put them higher, and DFT didn't calculate them, so one may still be lower. The nearest is in space group P-62m, and is estimated to lie about 15 meV per atom higher.", "The relaxed crystal is itself among the listed phases, one from the Materials Project, and the Materials Project or the COD lists a sample in its space group.", "No lower state came from starting with parallel or opposed spins.", "Spin–orbit coupling's change in the states at the Fermi level is so large that it may come from a sharp peak in the density of states, and is then unreliable."]}, "run_times": {"relaxation_and_ground_state": ["The learned potential PET-MAD, first guess at the structure, which DFT may not use (12 atoms): 16 s on 4 vCPUs (Intel Xeon).", "Our DFT code, r²SCAN single point, 8 runs (12 atoms): from 15 s (144 k-points, light settings) to 54 s (144 k-points, spin-polarised, light settings) on 4 vCPUs (AMD EPYC), summing to 4.7 min.", "Our DFT code, r²SCAN single point, 4 runs: from 11 s (12 atoms, 360 k-points) to 35 s (24 atoms, 72 k-points, spin-polarised, light settings) on 16 vCPUs (AMD EPYC), summing to 95 s.", "Our DFT code, r²SCAN relaxation (12 atoms, 144 k-points, 6 steps): 17 s on 16 vCPUs (AMD EPYC).", "Our DFT code, r²SCAN relaxation (12 atoms, 60 k-points, 5 steps): 24 s on 4 vCPUs (AMD EPYC).", "Our DFT code, r²SCAN single point with band energies (12 atoms, 200 k-points, bands at 186 k-points): 16 s on 16 vCPUs (AMD EPYC).", "Our DFT code, r²SCAN single point with density of states (12 atoms, 72 k-points, 576-point k-mesh for the density of states): 12 s on 16 vCPUs (AMD EPYC).", "Our DFT code, r²SCAN+SOC single point with density of states (12 atoms, 72 k-points, 576-point k-mesh for the density of states): 51 s on 16 vCPUs (AMD EPYC).", "Together these used 72 vCPU-minutes."]}}